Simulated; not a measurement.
{"formula": "Fe2Pd6Au", "space_group": "C2/m", "property": "relaxed structure and formation energy", "method": {"name": "r²SCAN", "program": "dft", "known_error": "On magnetic metals in our tests, it missed measured formation enthalpies by 0.08 eV per atom and volumes by 2% on average. Its competing phases and elements may have used any of our builds. Put on one zero, their energies agreed within 0.13 meV per atom in nine of ten, but about one magnetic run in fifty ended in another state."}, "notes": ["A learned potential took the relaxation's first steps, and DFT finished it. No distortion of lower symmetry was looked for, except any that an order of spins or orbitals brings, so the crystal may be unstable against one.", "The values with spin–orbit coupling rest on a further run, with no atom moved and the spins started along c. All the others leave it out.", "The hull is built from a list of measured and predicted phases of these elements, in the same method. Most of those were relaxed by a learned potential and then loosely by DFT, which in a few left the potential's cell as it was.", "In our tests the cohesive energies of 22 transition metals missed by 0.4 eV per atom on average, and a compound carries its elements' errors in proportion.", "The states at the Fermi level are averaged over about 0.1 eV.", "A label such as Pd1 counts that element's sites, in the structure's order.", "The formation energy is relative to ferromagnetic bcc Fe, fcc Pd (ferromagnetic in r²SCAN, unlike the real metal; the moments lower that metal by about 10 meV per Pd atom) and fcc Au.", "Our list of phases has no other structure of this formula, so none was compared.", "r²SCAN puts the magnetic metals Cr, Fe and Co too low in energy beside many of their compounds, so one that has been made can seem unstable, most of all where that element is among its competing phases. In our tests, the formation energies of CoSb, Co₂P, Zr₂Co, HfCo₂, FeGe, FeSi and Cr₃Si lay about 0.1 to 0.2 eV per atom above measured ones, but those of Pt's alloys with Cr or Fe (CrPt₃, FePt, FePt₃ and Fe₃Pt) lay about as far below.", "r²SCAN can give a metal moments that are too large, or that the real one lacks, and can choose the wrong order."], "structure": {"cell": {"a": 8.658, "b": 3.9, "c": 8.232, "beta": 107.27}, "sites": [["Fe", "4i", 0.3246, 0, 0.7681], ["Pd", "4i", 0.0023, 0, 0.3318], ["Pd", "4i", 0.3325, 0, 0.445], ["Pd", "4i", 0.3331, 0, 0.1127], ["Au", "2a", 0, 0, 0]], "relaxed_in": "r²SCAN", "before_relaxation": {"source": "a calculated one from the Alexandria database", "space_group": "C2/m", "cell": {"a": 8.746, "b": 3.933, "c": 8.293, "beta": 107.64}, "sites": [["Fe", "4i", 0.3256, 0, 0.7687], ["Pd", "4i", 0.0017, 0, 0.3319], ["Pd", "4i", 0.3315, 0, 0.4441], ["Pd", "4i", 0.3334, 0, 0.1123], ["Au", "2a", 0, 0, 0]]}}, "values": {"formation_energy_eV_per_atom": -0.134, "energy_above_hull_meV_per_atom": 22, "cohesive_energy_eV_per_atom": 4.28, "band_gap_eV": 0.0, "states_at_fermi_level_per_eV_per_atom": 0.63, "unenhanced_sommerfeld_coefficient_mJ_per_K2_per_mol_of_atoms": 1.49, "density_g_per_cm3": 11.85, "volume_Å3_per_atom": 14.75, "magnetic_order": "ferromagnetic", "kind_of_order_is_decided_in_this_method": true, "net_moment_μB_per_formula_unit": 8.47, "formation_energy_with_spin_orbit_eV_per_atom": -0.137, "band_gap_with_spin_orbit_eV": 0.0, "states_at_fermi_level_with_spin_orbit_per_eV_per_atom": 0.64, "dimensions_of_bonding": 3, "is_polar": false, "nearest_neighbours_Å": {"Fe–Pd": 2.68, "Pd–Au": 2.73}, "neighbours": {"Fe": "10 Pd at 2.68 to 2.83 Å and 2 Au at 2.83 Å [cuboctahedron]", "Pd1": "3 Fe (1 at 2.70 and 2 at 2.73 Å), 1 Au at 2.73 Å and 8 Pd at 2.73 to 2.78 Å [cuboctahedron]", "Pd2": "3 Fe (1 at 2.68 and 2 at 2.70 Å) and 9 Pd (3 at 2.73, 1 at 2.74 and 5 at 2.77 Å) [cuboctahedron]", "Pd3": "4 Fe (2 at 2.73, 1 at 2.82 and 1 at 2.83 Å), 5 Pd (1 at 2.74, 2 at 2.76 and 2 at 2.78 Å) and 3 Au (2 at 2.75 and 1 at 2.76 Å) [cuboctahedron]", "Au": "8 Pd (2 at 2.73, 4 at 2.75 and 2 at 2.76 Å) and 4 Fe at 2.83 Å [cuboctahedron]"}, "shortest_distances_of_other_pairs_Å": {"Fe–Fe": 3.9, "Au–Au": 3.9}, "lowest_mixture_of_other_formulas": [{"formula": "Fe2Pd7", "space_group": "Fmmm", "share_of_atoms": 0.6, "formation_energy_eV_per_atom": -0.157, "structure_is_by_analogy": true}, {"formula": "FePd2Au", "space_group": "P4/mmm", "share_of_atoms": 0.311, "formation_energy_eV_per_atom": -0.16, "structure_is_from": "OQMD"}, {"formula": "FePd4Au3", "space_group": "P4/mmm", "share_of_atoms": 0.089, "formation_energy_eV_per_atom": -0.139, "structure_is_by_analogy": true}], "energy_above_that_mixture_meV_per_atom": 22}, "run_times": {"relaxation_and_ground_state": ["The learned potential PET-OMat, first guess at the structure, which DFT may not use (9 atoms): 8 s on 4 vCPUs (AMD EPYC).", "r²SCAN single point, 2 runs (9 atoms): 14 s (72 k-points, spin-polarised) and 19 s (320 k-points, light settings) on 4 vCPUs (AMD EPYC).", "r²SCAN single point, 17 runs (spin-polarised): from 12 s (9 atoms, 320 k-points, light settings) to 98 s (36 atoms, 144 k-points, light settings) on 16 vCPUs, summing to 8.5 min.", "r²SCAN relaxation, 3 runs (spin-polarised): from 20 s (9 atoms, 288 k-points, 5 steps) to 41 s (18 atoms, 150 k-points, 5 steps) on 16 vCPUs (AMD EPYC), summing to 92 s.", "r²SCAN single point with band energies (9 atoms, 675 k-points, bands at 432 k-points, spin-polarised): 54 s on 16 vCPUs (AMD EPYC).", "r²SCAN single point with density of states (9 atoms, 144 k-points, 1,152-point k-mesh for the density of states, spin-polarised): 20 s on 16 vCPUs (AMD EPYC).", "r²SCAN+SOC single point with density of states (9 atoms, 144 k-points, 1,152-point k-mesh for the density of states): 59 s on 16 vCPUs (AMD EPYC).", "Together these used 3.3 vCPU-hours."]}}